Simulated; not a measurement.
{"formula": "Ga2SiS", "space_group": "I-42d", "property": "infrared spectrum", "method": {"name": "r²SCAN, from the harmonic vibrations at Γ and the Born charges", "program": "dft", "known_error": "In our tests of r²SCAN on 200 measured infrared and Raman lines of 41 crystals, half of the frequencies were within 1.6% and nine in ten within 7%, soft ones worst, but no intensity was compared with a measurement."}, "notes": ["By symmetry, the optical modes are A1 + 3B1, seen in Raman spectra alone; 3B2 + 6E, seen in both Raman and infrared spectra; and 2A2, seen in neither.", "Only a few kinds of bond are examined in naming a mode's motion, so it may also stretch others.", "The lines are at their harmonic, transverse frequencies. Stability away from Γ wasn't calculated. Intensities are areas, averaged over directions and for a mole of the formula as it's written. A relative one has the largest as 100, and is null where symmetry forbids the line. Brackets give the direction of the field that is absorbed. Only the main shares of the kinetic energy are given.", "The remaining notes are on the crystal's structure and ground state.", "The gap in r²SCAN is typically 20 to 30% too narrow, by our tests."], "caution": "Some of these results are doubtful; see the notes after them.", "structure": {"cell": {"a": 5.536, "c": 11.236}, "sites": [["Ga", "8d", 0.2392, 0.25, 0.125], ["Si", "4a", 0, 0, 0], ["S", "4b", 0, 0, 0.5]], "relaxed_in": "r²SCAN", "starting_structure": "a calculated one from the Alexandria database"}, "values": {"infrared_active_lines": 9, "strongest_line_cm-1": 271, "its_intensity_km_per_mol": 411, "total_intensity_km_per_mol": 1323, "highest_polar_longitudinal_frequency_cm-1": 418, "lines": [{"frequency_cm-1": 85, "symmetry": "E (⊥ c)", "relative_intensity": 0, "raman_active": true, "kinetic_energy": "Ga 88%"}, {"frequency_cm-1": 111, "symmetry": "E (⊥ c)", "relative_intensity": 2, "raman_active": true, "kinetic_energy": "Ga 84%, Si 16%"}, {"frequency_cm-1": 127, "symmetry": "B1", "relative_intensity": null, "raman_active": true, "kinetic_energy": "Ga 88%"}, {"frequency_cm-1": 127, "symmetry": "B2 (∥ c)", "relative_intensity": 0, "raman_active": true, "kinetic_energy": "Ga 88%"}, {"frequency_cm-1": 186, "symmetry": "A2", "relative_intensity": null, "raman_active": false, "kinetic_energy": "Ga 100%"}, {"frequency_cm-1": 197, "symmetry": "A1", "relative_intensity": null, "raman_active": true, "kinetic_energy": "Ga 100%"}, {"frequency_cm-1": 238, "symmetry": "B2 (∥ c)", "relative_intensity": 88, "raman_active": true, "kinetic_energy": "S 82%, Ga 17%", "motion": "stretches Ga–S"}, {"frequency_cm-1": 245, "symmetry": "A2", "relative_intensity": null, "raman_active": false, "kinetic_energy": "Ga 100%"}, {"frequency_cm-1": 254, "symmetry": "B1", "relative_intensity": null, "raman_active": true, "kinetic_energy": "S 97%", "motion": "stretches Ga–S"}, {"frequency_cm-1": 257, "symmetry": "E (⊥ c)", "relative_intensity": 69, "raman_active": true, "kinetic_energy": "S 89%", "motion": "stretches Ga–S"}, {"frequency_cm-1": 271, "symmetry": "E (⊥ c)", "relative_intensity": 100, "raman_active": true, "kinetic_energy": "S 85%", "motion": "stretches Ga–S"}, {"frequency_cm-1": 361, "symmetry": "E (⊥ c)", "relative_intensity": 33, "raman_active": true, "kinetic_energy": "Si 84%, Ga 15%", "motion": "stretches Ga–Si"}, {"frequency_cm-1": 385, "symmetry": "B1", "relative_intensity": null, "raman_active": true, "kinetic_energy": "Si 90%", "motion": "stretches Ga–Si"}, {"frequency_cm-1": 407, "symmetry": "E (⊥ c)", "relative_intensity": 13, "raman_active": true, "kinetic_energy": "Si 77%, Ga 22%", "motion": "stretches Ga–Si"}, {"frequency_cm-1": 412, "symmetry": "B2 (∥ c)", "relative_intensity": 17, "raman_active": true, "kinetic_energy": "Si 74%, Ga 26%", "motion": "stretches Ga–Si"}]}, "ground_state": {"method": "r²SCAN", "program": "dft", "energy_above_hull_meV_per_atom": 51, "magnetic_order": "none"}, "notes_on_the_results": {"notes": ["The second strongest line, at 238 cm⁻¹, is 88% as strong as the strongest, so a small error could make them change places.", "The Born charges, as means over directions and each element's atoms, are 2.05 for Ga, −1.05 for Si and −3.05 for S."]}, "run_times": {"this_property": ["r²SCAN DFPT Γ-point phonons, permittivity and Born charges with their ground state (8 atoms, 5×5×5 k-mesh, 9×9×9 k-mesh for the density and further k-points of its own for the field's response): 46 s on 16 vCPUs (AMD EPYC)."]}}